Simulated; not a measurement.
{"formula": "YAgSnS4", "space_group": "Imma", "property": "Raman spectrum", "method": {"name": "harmonic modes at Γ, from force constants, Born charges and Raman tensors by perturbation theory in r²SCAN, with Placzek's formula for a powder's areas at 532 nm and 300 K, off resonance", "program": "The DFT code, with our own scripts for the modes, their symmetries and their areas", "known_error": "In our tests on 40 insulators, half of 110 measured Raman lines were met within 1.4%, and nine in ten within 7%."}, "notes": ["Strongest means of largest area. Widths aren't calculated, and a narrow line may stand taller.", "Only a few kinds of bond are examined in naming a mode's motion, so it may also stretch others.", "Wavevectors q are in the reciprocal axes of the conventional cell.", "The values leave out spin–orbit coupling.", "The remaining notes are on the crystal's structure and ground state.", "r²SCAN puts Cu's and Ag's filled d levels too high, so such a compound's gap is typically 0.6 to 1.1 eV too narrow, and can close."], "caution": "Some of these results are doubtful; see the notes after them.", "values": {"lines_allowed_by_symmetry": 15, "strongest_line_cm-1": null, "strongest_line_percent_of_area": null, "strongest_line_efficiency_1e-9_per_cm_per_sr": null, "total_efficiency_1e-9_per_cm_per_sr": null, "lines": [{"frequency_cm-1": 59, "symmetry": "B3g", "area_percent_of_strongest": null, "kinetic_energy_and_motion": "Ag 99%"}, {"frequency_cm-1": 71, "symmetry": "Ag", "area_percent_of_strongest": null, "kinetic_energy_and_motion": "Ag 98%"}, {"frequency_cm-1": 78, "symmetry": "B2g", "area_percent_of_strongest": null, "kinetic_energy_and_motion": "Ag 97%"}, {"frequency_cm-1": 171, "symmetry": "B2g", "area_percent_of_strongest": null, "kinetic_energy_and_motion": "S 100%; stretches Sn–S"}, {"frequency_cm-1": 178, "symmetry": "B1g", "area_percent_of_strongest": null, "kinetic_energy_and_motion": "S 100%; stretches Sn–S"}, {"frequency_cm-1": 196, "symmetry": "B3g", "area_percent_of_strongest": null, "kinetic_energy_and_motion": "S 100%"}, {"frequency_cm-1": 208, "symmetry": "Ag", "area_percent_of_strongest": null, "kinetic_energy_and_motion": "S 100%"}, {"frequency_cm-1": 222, "symmetry": "B1g", "area_percent_of_strongest": null, "kinetic_energy_and_motion": "S 100%"}, {"frequency_cm-1": 240, "symmetry": "B3g", "area_percent_of_strongest": null, "kinetic_energy_and_motion": "S 99%"}, {"frequency_cm-1": 252, "symmetry": "Ag", "area_percent_of_strongest": null, "kinetic_energy_and_motion": "S 99%"}, {"frequency_cm-1": 255, "symmetry": "B2g", "area_percent_of_strongest": null, "kinetic_energy_and_motion": "S 99%"}, {"frequency_cm-1": 286, "symmetry": "B2g", "area_percent_of_strongest": null, "kinetic_energy_and_motion": "S 98%; stretches Ag–S and Sn–S"}, {"frequency_cm-1": 290, "symmetry": "Ag", "area_percent_of_strongest": null, "kinetic_energy_and_motion": "S 99%; stretches Sn–S and Ag–S"}, {"frequency_cm-1": 292, "symmetry": "B3g", "area_percent_of_strongest": null, "kinetic_energy_and_motion": "S 99%"}, {"frequency_cm-1": 330, "symmetry": "Ag", "area_percent_of_strongest": null, "kinetic_energy_and_motion": "S 100%; stretches Ag–S"}], "optical_modes_by_where_symmetry_allows_them": {"Raman": "5Ag + 2B1g + 4B2g + 4B3g", "infrared": "8B1u + 6B2u + 6B3u", "neither Raman nor infrared": "4Au"}, "mean_electronic_permittivity": 7.58}, "structure": {"cell": {"a": 7.694, "b": 7.899, "c": 11.025}, "sites": [["Ag", "4e", 0, 0.25, 0.6232], ["Y", "4a", 0, 0, 0], ["Sn", "4c", 0.25, 0.25, 0.25], ["S", "8h", 0, 0.0246, 0.2505], ["S", "8i", 0.2409, 0.25, 0.0178]], "relaxed_in": "r²SCAN", "starting_structure": "a calculated one from the Alexandria database"}, "ground_state": {"method": "r²SCAN", "program": "dft", "energy_above_hull_meV_per_atom": 21, "magnetic_order": "none"}, "notes_on_the_results": {"notes": ["In r²SCAN the least direct gap is only 0.37 eV, under our limit of 0.7 eV, below which a response of third order depends strongly on the gap, and may not be converged. So the lines' areas are unsettled, and nothing that rests on them counts as a value.", "By the unsettled areas, the line of largest area, at 290 cm⁻¹ and of symmetry Ag, has an efficiency of 15995 × 10⁻⁹ per cm and steradian, and 38% of the area of all the lines. Together, they have 41771 × 10⁻⁹ per cm and steradian.", "In the vibration at 290 cm⁻¹, with the largest move of an atom taken as 0.1 Å, the first-order changes of length include −0.02 to +0.09 Å for Ag–S (2.53 to 2.58 Å long, and changing most at 2.58), −0.07 to −0.04 Å for Sn–S (2.56 to 2.62 Å long, and changing most at 2.62) and 0.00 to +0.04 Å for Y–S (2.72 to 2.77 Å long, and changing most at 2.72).", "For the three strongest lines by the unsettled areas, the sites with at least 15% of the kinetic energy are: S1 (72%) and S2 (27%) in the Ag line at 290 cm⁻¹; S2 (76%) and S1 (23%) in the Ag line at 330 cm⁻¹; S1 (58%) and S2 (40%) in the Ag line at 252 cm⁻¹. An element's sites are numbered in the structure's order.", "With a least direct gap of only 0.37 eV in r²SCAN, the Raman strengths are rough, and in our test a gap of 1.2 eV gave ZnO the wrong strongest line. They grow fast as a gap narrows, so any error in the gap shows in them, and a laser of 2.33 eV that is near the real gap, or above it, gives other strengths, by resonance.", "Its harmonic spectrum, by frozen waves, has a mode of 9i cm⁻¹ at the zone-boundary point q = (0, 0, 1), so the crystal may distort at 0 K, and all of this is for the undistorted structure."]}, "run_times": {"this_property": ["r²SCAN DFPT Γ-point phonons, permittivity and Born charges with their ground state (14 atoms, 5×5×5 k-mesh, further k-points of its own for the field's response): 1.8 min on 16 vCPUs (AMD EPYC).", "r²SCAN DFPT Raman tensors and χ⁽²⁾ with their ground state (14 atoms, 3×3×3 k-mesh, 6×6×6 k-mesh for the density and further k-points of its own for the field's response): 6.7 min on 16 vCPUs (AMD EPYC).", "Together these used 2.3 vCPU-hours."]}}